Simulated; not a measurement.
{"formula": "ZnPdTeO6", "space_group": "P-31c", "property": "band gap under pressure", "method": {"name": "r²SCAN, from cells of slightly less and more volume with the shape and atoms relaxed, at 0 K", "program": "dft", "known_error": "In our tests of r²SCAN on nine mostly stiff crystals without moments, the gap's dE/d ln V was on average 1.0 eV from the measured one and its dE/dP 7 meV per GPa, though a soft crystal's error per GPa can be many times that."}, "notes": ["The slopes leave out spin–orbit coupling, which can change them.", "The remaining notes are on the crystal's structure and ground state.", "The gap of an oxide of Zn, Cd, In or tetravalent Sn in r²SCAN is often half the real one."], "structure": {"cell": {"a": 5.09, "c": 8.953}, "sites": [["Zn", "2b", 0, 0, 0], ["Pd", "2c", "1/3", "2/3", 0.25], ["Te", "2d", "2/3", "1/3", 0.25], ["O", "12i", 0.0083, 0.3547, 0.6316]], "relaxed_in": "r²SCAN", "starting_structure": "a calculated one from the Alexandria database"}, "values": {"gap_slope_with_pressure_meV_per_GPa": 7.5, "gap_slope_with_log_volume_eV": -1.04, "least_direct_gap_slope_with_log_volume_eV": -1.09, "hydrostatic_bulk_modulus_GPa": 138}, "ground_state": {"method": "r²SCAN", "program": "dft", "energy_above_hull_meV_per_atom": 0, "band_gap_eV": 1.9, "band_gap_with_spin_orbit_eV": 1.91, "magnetic_order": "none"}, "notes_on_the_results": {"notes": ["With 2% less and more volume (steps of 0.02 in ln V), and the shape and atoms relaxed, the pressure changes by +2.91 and −2.63 GPa, which is a bulk modulus of 138 GPa. Each 1% of volume changes a by 0.19% and c by 0.62%.", "The r²SCAN gap changes by +21 meV when squeezed and by −21 meV when stretched, so dE/d ln V is −1.04 eV and dE/dP is 7.5 meV per GPa.", "The least direct gap changes by +22 meV when squeezed and by −22 meV when stretched, so its dE/d ln V is −1.09 eV and its dE/dP is 7.9 meV per GPa."]}, "run_times": {"this_property": ["r²SCAN relaxation in a fixed cell, 5 runs (18 atoms, 320 k-points): from 11 s (2 steps) to 22 s (3 steps) on 16 vCPUs (AMD EPYC), summing to 78 s.", "r²SCAN single point with band energies, 3 runs (18 atoms, 48 k-points, bands at 29 k-points): 10 to 11 s each on 4 vCPUs (AMD EPYC), summing to 32 s.", "Together these used 23 vCPU-minutes."]}}